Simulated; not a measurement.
{"formula": "CuPtCrO6", "space_group": "P-31c", "property": "band gap", "method": {"name": "HSE06, without phonons or spin–orbit coupling", "program": "dft", "known_error": "In our tests HSE06 and r²SCAN disagreed on which magnets are half-metals, as on Co₂MnSi and Co₂FeSi, and we have no test of one spin's gap against measurement."}, "notes": ["HSE06 exaggerates a metal's splitting of the spins, and can make a half-metal of one that really has no such gap, or no moments.", "The calculation keeps the crystal's symmetry, so it could miss a gap that needs orbitals or charges to order, or atoms to pair.", "Spin–orbit coupling, which is left out, can open a gap in a partly filled 4d or 5d shell.", "The remaining notes are on the crystal's structure and ground state.", "r²SCAN binds monovalent Cu in oxides too weakly against divalent Cu and the metal, by about 0.1 eV for each Cu atom in our test against measurement. So it makes Cu₂O unstable against CuO and Cu, though the real one is stable.", "Without a U, r²SCAN can turn an insulating oxide or halide with moments into a metal.", "r²SCAN can give a metal moments that are too large, or that the real one lacks, and can choose the wrong order."], "structure": {"cell": {"a": 4.939, "c": 8.514}, "sites": [["Cu", "2b", 0, 0, 0], ["Pt", "2c", "1/3", "2/3", 0.25], ["Cr", "2d", "2/3", "1/3", 0.25], ["O", "12i", 0.0149, 0.3569, 0.6264]], "relaxed_in": "r²SCAN", "starting_structure": "a calculated one from the Alexandria database"}, "values": {"band_gap_eV": 0.0, "gap_of_one_spin_eV": 4.05}, "ground_state": {"method": "r²SCAN", "program": "dft", "energy_above_hull_meV_per_atom": 181, "band_gap_eV": 0.0, "band_gap_with_spin_orbit_eV": 0.0, "magnetic_order": "ferrimagnetic"}, "notes_on_the_results": {"notes": ["It is a half-metal in HSE06: the majority spin has a gap of 4.05 eV, with the Fermi level about 0.9 eV above the gap's lower edge.", "In r²SCAN it is a half-metal too."]}, "run_times": {"this_property": ["HSE06 single point with band energies, 2 runs (18 atoms, 96 k-points, bands at 9 k-points, spin-polarised): 71 s to 3.3 min each on 16 vCPUs.", "PBEsol+U single point, 8 runs (18 atoms, 18 k-points, spin-polarised): 5 to 23 s each on 4 vCPUs, summing to 74 s.", "PBEsol+U search for the lowest filling of the orbitals (18 atoms, 18 k-points, spin-polarised, light settings): 47 s on 4 vCPUs (AMD EPYC).", "Together these used 80 vCPU-minutes."]}}